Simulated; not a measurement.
{"formula": "Ti4TaC4", "space_group": "I4/m", "property": "Bader charges", "method": {"name": "r²SCAN, with Bader's analysis of the density", "program": "our DFT code", "known_error": "In our tests on over 100 crystals, our DFT code's and VASP's mean charges of an element differed by 0.01 e in the median, and by about 0.3 e at most, in perchlorates, where our DFT code's match a calculation with all the electrons."}, "notes": ["A Bader charge is not an oxidation state: in a salt it's usually smaller, and in an alloy it also counts how the atoms share the space.", "Our own script averages the atoms' charges, and gives any maximum of the density on a bond between two like atoms of a non-metal or metalloid to those atoms.", "Electrons between the atoms, as in an electride, count as an atom's unless the density has a maximum there.", "The values leave out spin–orbit coupling."], "values": {"mean_charges_e": {"Ti": 1.65, "Ta": 1.23, "C": -1.96}, "mean_basin_volumes_Å3": {"Ti": 8.8, "Ta": 16.7, "C": 12.8}}, "structure": {"cell": {"a": 6.916, "c": 4.305}, "sites": [["Ti", "8h", 0.1852, 0.3892, 0], ["Ta", "2a", 0, 0, 0], ["C", "8h", 0.0985, 0.7017, 0]], "relaxed_in": "r²SCAN", "starting_structure": "a calculated one from the Alexandria database"}, "ground_state": {"method": "r²SCAN", "program": "our DFT code", "energy_above_hull_meV_per_atom": 55, "magnetic_order": "none"}, "run_times": {"this_property": ["Our DFT code, r²SCAN single point with Bader charges (9 atoms, 864 k-points): 16 s on 4 vCPUs (AMD EPYC)."]}}